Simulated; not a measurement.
{"formula": "MgTe2F10", "space_group": "Ibam", "property": "electric field gradients and quadrupole couplings", "method": {"name": "r²SCAN+rVV10", "program": "dft", "known_error": "In our tests on 74 crystals, 83 quadrupole couplings of various elements lay typically 10% from the measured ones, and within 25% four times in five, though small ones can be far off."}, "notes": ["The gradients are for atoms at rest. Vzz is the tensor's principal value of largest size. A coupling is the size of eQVzz/h, for the isotope's tabulated quadrupole moment Q (Stone, IAEA, INDC(NDS)-0833, 2021). A site's number counts its element's sites in the structure's order.", "Spin–orbit coupling is left out, which can move the gradients at and beside Te. In our tests it moved some heavy elements' by next to nothing, and Bi's in Bi₂Se₃ by over half.", "The remaining notes are on the crystal's structure and ground state.", "The gap of a halide in r²SCAN+rVV10 is typically 25 to 35% too narrow, by our tests."], "structure": {"cell": {"a": 4.365, "b": 17.076, "c": 9.415}, "sites": [["Mg", "4a", 0, 0, 0.25], ["Te", "8j", 0.0717, 0.3521, 0], ["F", "8j", 0.2245, 0.5674, 0], ["F", "16k", 0.2052, 0.3075, 0.364], ["F", "16k", 0.2354, 0.429, 0.1554]], "relaxed_in": "r²SCAN+rVV10", "starting_structure": "a guess, made by putting other elements into another crystal's structure, and relaxing or resizing it with learned potentials"}, "values": {"sites": {"Mg": {"Vzz_1e21_V_per_m2": 1.48, "asymmetry": 0.45, "Vzz_axis": "along c", "isotope": "25Mg", "quadrupole_coupling_size_MHz": 7.1, "highest_NQR_line_MHz": 2.06}, "Te": {"Vzz_1e21_V_per_m2": -44.4, "asymmetry": 0.01}, "F1": {"Vzz_1e21_V_per_m2": 18.2, "asymmetry": 0.12}, "F2": {"Vzz_1e21_V_per_m2": 14.2, "asymmetry": 0.14}, "F3": {"Vzz_1e21_V_per_m2": 12.5, "asymmetry": 0.14}}}, "ground_state": {"method": "r²SCAN+rVV10", "program": "dft", "energy_above_hull_meV_per_atom": 55, "magnetic_order": "none"}, "notes_on_the_results": {"notes": ["The remaining notes are on the crystal's structure and ground state.", "The crystal's relaxation began in space group C2/c with 26 atoms in the primitive cell, and ended within 0.03 Å of the higher symmetry of space group Ibam."]}, "run_times": {"this_property": ["r²SCAN+rVV10 single point with electric field gradients (26 atoms, 135 k-points): 14 s on 16 vCPUs (AMD EPYC)."]}}